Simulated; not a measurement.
{"formula": "Ca2YSc", "space_group": "P4mm", "property": "Bader charges", "method": {"name": "r²SCAN, with Bader's analysis of the density", "program": "our DFT code", "known_error": "In our tests on over 100 crystals, our DFT code's and VASP's mean charges of an element differed by 0.01 e in the median, and by about 0.3 e at most, in perchlorates, where our DFT code's match a calculation with all the electrons."}, "notes": ["Sites are numbered by element in the order of the structure's list, and are given only where an element's atoms differ by 0.05 e or more.", "A Bader charge is not an oxidation state: in a salt it's usually smaller, and in an alloy it also counts how the atoms share the space.", "Our own script averages the atoms' charges, and gives any maximum of the density on a bond between two like atoms of a non-metal or metalloid to those atoms.", "Electrons between the atoms, as in an electride, count as an atom's unless the density has a maximum there.", "The remaining notes are on the crystal's structure and ground state.", "r²SCAN can give a metal moments that are too large, or that the real one lacks, and can choose the wrong order."], "caution": "Some of these results are doubtful; see the notes after them.", "structure": {"cell": {"a": 3.779, "c": 9.902}, "sites": [["Ca", "1a", 0, 0, 0], ["Ca", "1b", 0.5, 0.5, 0.2961], ["Y", "1a", 0, 0, 0.5686], ["Sc", "1b", 0.5, 0.5, 0.7641]], "relaxed_in": "r²SCAN", "starting_structure": "a calculated one from the Alexandria database"}, "values": {"mean_charges_e": {"Ca": 0.95, "Y": null, "Sc": null}, "charges_of_unlike_sites_e": {"Ca1": 0.98, "Ca2": 0.92}, "mean_basin_volumes_Å3": {"Ca": 23.4, "Y": 44.5, "Sc": 45.2}, "electrons_outside_the_atoms_per_formula_unit": null}, "ground_state": {"method": "r²SCAN", "program": "our DFT code", "energy_above_hull_meV_per_atom": 104, "magnetic_order": "ferromagnetic"}, "notes_on_the_results": {"notes": ["The density has maxima away from the nuclei, whose 0.51 electrons per formula unit belong to no atom.", "Some are so faint that a small change of the density could remove them. Y has −0.38 e with them and about −0.64 without and Sc has −1.01 e with them and about −1.26 without, so these charges are not settled.", "The basins leave out 4% of the cell, where the density is under 0.001 electrons per bohr³ or belongs to no atom."]}, "run_times": {"this_property": ["Our DFT code, r²SCAN single point with Bader charges (4 atoms, 1,568 k-points, spin-polarised): 3.7 min on 4 vCPUs (Intel Xeon)."]}}